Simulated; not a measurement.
{"formula": "NiCl2", "space_group": "R-3m", "property": "relaxed structure and ground state", "method": {"name": "PBE", "program": "VASP 6.6.1", "in_general": "The crystal is relaxed with density functional theory in VASP, a plane-wave PAW code, using PBE, a GGA functional, with spin. DFT starts from a learned potential's guess (PET-MAD or PET-OMat) where that lies near the starting structure, and from the starting structure too where the guess goes far. A few collinear magnetic orders are tried wherever a moment survives, and the relaxation keeps the starting symmetry unless such an order lowers it. All this is at 0 K, for perfectly ordered crystals, without zero-point energy, spin–orbit coupling, a Hubbard U or long-range dispersion forces. VASP gives the energies, forces and stresses, and our own optimiser moves the atoms and the cell, with the stress corrected for the finite cutoff."}, "caution": "Some of these results are doubtful; see the notes after them.", "structure": {"cell": {"a": 3.495, "c": 20.061}, "sites": [["Ni", "3a", 0, 0, 0], ["Cl", "6c", 0, 0, 0.2681]], "relaxed_in": "PBE", "starting_structure": "a measured one from the Crystallography Open Database", "before_relaxation": {"space_group": "R-3m", "cell": {"a": 3.483, "c": 17.4}, "sites": [["Ni", "3a", 0, 0, 0], ["Cl", "6c", 0, 0, 0.2551]]}}, "values": {"volume_Å3_per_atom": 23.58, "density_g_per_cm3": 3.04, "formation_energy_eV_per_atom": -0.67, "band_gap_eV": 1.17, "least_direct_gap_eV": 1.44, "magnetic_order": "ferromagnetic", "net_spin_moment_μB_per_formula_unit": 2.0, "largest_atomic_spin_moment_μB": 1.48}, "measured": ["Measured at an unlisted temperature: a = 3.483 Å and c = 17.400 Å (Ferrari et al., Acta Crystallographica 16, 846, 1963; COD 2310380). The relaxed volume is 16.1% larger. In the measured cell, the relaxed fractional coordinates put every atom within 0.23 Å of its measured place."], "notes_on_the_results": {"notes": ["Relaxed NiCl₂: space group R-3m, 3 atoms in the primitive cell, 23.58 Å³ per atom, 3.04 g/cm³", "Neighbours: Ni has 6 Cl at 2.40 Å [NiCl₆ octahedron, angles 87 to 93°]. Cl has 3 Ni at 2.40 Å. The shortest Ni–Ni distance is 3.50 Å.", "The strongest bonds, judged by their lengths, form layers, and the shortest contact between those is Cl–Cl at 4.54 Å.", "Formation energy: −0.670 eV per atom, from ferromagnetic fcc Ni (space group Fm-3m) and Cl₂ molecules.", "Magnetism: undecided, since the lowest states are too close to rank with confidence. One has opposed spins and no net moment, and the results here are for another, which is ferromagnetic, with a net moment of 2.00 μB per formula unit (μ₀M = 0.329 T). The moments within atomic spheres, whose radii are about 0.4 of each atom's shortest bond and so grow with it, are Ni 1.48, Cl 0.21 μB.", "No state is clearly lower than this one, of those found from 12 collinear starts. On the structure relaxed from parallel spins, rougher runs with fewer k-points give the states these energies in meV per Ni, by the share of Ni–Ni pairs that are opposed: none at 3.50 Å, none at 6.05 Å and all at 7.02 Å, −0.8; none at 3.50 Å, none at 6.05 Å and half at 7.02 Å, −0.7; parallel, 0; 1/3 at 3.50 Å, 2/3 at 6.05 Å and 1/6 at 7.02 Å, +4.8. With each relaxed and with the full k-points, the best other state lies 0.6 meV per Ni lower. That is within these runs' error, and here parallel spins are shown. In the rougher runs, an opposed order at +4.8 meV per Ni has a gap in PBE that is 0.11 eV wider than parallel spins'. The list leaves out further states, from +18.8 up.", "Band gap (PBE): 1.17 eV, from the top of the valence bands at the zone-boundary point k = (0, 0, 1.5) in the majority spin to the bottom of the conduction bands at a point near k = (0.23, 0, 1.14) in the other. The least direct gap within one spin is 1.44 eV, at a point near k = (0.23, 0, 1.14). Here k is in the reciprocal axes of the conventional cell."]}, "run_times": {"this_calculation": ["VASP, PBE single point, 17 runs (light settings): from 9 s (3 atoms, 64 k-points) to 95 s (12 atoms, 64 k-points, spin-polarised) on 16 vCPUs, summing to 7.2 min.", "The learned potential PET-OMat, finite-difference Hessian to precondition DFT's relaxation, 6 runs: from 7 s (3 atoms) to 13 s (6 atoms) on 4 vCPUs (AMD EPYC), summing to 67 s.", "VASP, PBE relaxation, 6 runs (spin-polarised): from 51 s (3 atoms, 81 k-points, 4 steps) to 3.8 min (6 atoms, 49 k-points, 10 steps) on 16 vCPUs, summing to 12 min.", "VASP, PBE single point with band energies (3 atoms, 338 k-points, bands at 116 k-points, spin-polarised): 36 s on 16 vCPUs (Intel Xeon).", "Together these used 5.4 vCPU-hours."]}}